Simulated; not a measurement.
{"material": "amorphous Sb₃₇Se₆₃", "family": "infrared chalcogenide glasses", "design": {"base": "Se", "second": "Sb", "second_percent": 37, "third": null, "third_percent": 0, "fourth": null, "fourth_percent": 0}, "nominal_atomic_percent": {"Sb": 37.0, "Se": 63.0}, "method": "One cell of this glass. A learned potential (a NEP) made a melt of about 100 atoms at 1400 K. The DFT code then cooled it on r²SCAN+rVV10's own forces, from 1200 to 300 K at 14 K/ps under 0.3 GPa, at Γ, with large-core PAW datasets, a cutoff of 300 eV, a smearing of 0.15 eV, steps of 10 fs and a loose convergence of the electrons. It then relaxed the atoms and the volume at 0 K, with its usual datasets. One cell's values scatter about the glass's. The load was chosen to bring six trial glasses near their measured densities when a learned potential cooled them. So fast a quench leaves more disorder than a real glass has, and the composition may really crystallise or unmix. The DFT code calculated the cells in r²SCAN+rVV10 at Γ, without spin. A cell counts as relaxed if no force is over 0.15 eV/Å. A learned potential proposes how the ions follow a strain or a field, and directions in which it slides are pinned. That can leave one cell's modulus a fifth too high. The moduli are Voigt's averages, an upper bound. Neighbours are counted within 0.4 Å of the sum of their covalent radii but not across four-membered rings, and their means are over the atoms. The mean bond length averages each kind of bond's median. The formation energy is from the elements' crystals, in the same build and at the same cutoff but on their own k-meshes, with no correction. The electrons' responses are plain r²SCAN's. ε∞ and the Born charges are by perturbation theory, on a shifted 2×2×2 mesh. The spectrum is the DFT code's, of independent electrons on a 2×2×2 mesh, with the empty bands raised by HSE06's shift. Tauc's line is fitted where α is 100,000 to 400,000 per cm. The index is at 1550 nm, from that spectrum alone. The index leaves out the defects' absorption, below the Tauc gap or under 0.25 eV in r²SCAN. From that cut up to the foot of the range of Tauc's fit, or to 0.2 eV above the cut if that is higher, ε₂ is capped by a curve of Tauc's form, (1 − cut/E)², which is scaled to meet the spectrum there, so that ε₂ falls to zero with no step. That shape is a choice. The cut, and the share of ε₂ that the cap keeps, are the whole glass's. A nearly gapless cell's index can be a fifth from the others'. In plain r²SCAN this cell's gap is 1.33 eV at Γ, but 1.17 eV on the spectrum's mesh, so a gap at Γ overstates its band gap.", "check_against_measurements": "None of these values has been checked against measurements.", "atoms_in_the_cell": {"Sb": 36, "Se": 62}, "density_g_per_cm3": 5.128, "youngs_modulus_gpa": null, "mean_coordination": 2.49, "mean_bond_length_angstrom": 2.616, "formation_energy_ev_per_atom": -0.164, "static_dielectric_constant": 24.662, "refractive_index": 3.195, "tauc_gap_ev": 1.468, "bulk_modulus_gpa": null, "shear_modulus_gpa": null, "electronic_dielectric_constant": 10.222, "hse06_gap_between_levels_at_gamma_ev": 1.71, "failures": [], "structure_relaxed_by_dft": {"cubic_cell_side_angstrom": 14.431, "positions_angstrom": {"Sb": [[5.931, 4.376, 11.354], [11.765, 9.098, 10.007], [5.142, 9.725, 3.106], [2.253, 1.798, 10.054], [1.655, 0.234, 5.268], [4.361, 6.035, 3.799], [5.777, 1.011, 8.39], [2.628, 11.176, 8.888], [13.529, 8.192, 13.282], [9.522, 12.644, 12.02], [0.413, 8.704, 7.579], [2.221, 12.764, 0.942], [7.258, 3.037, 0.715], [3.338, 2.978, 13.67], [10.773, 5.798, 13.99], [0.548, 4.684, 7.184], [4.552, 4.959, 7.621], [5.879, 13.972, 0.786], [8.167, 8.805, 13.322], [12.222, 2.189, 0.837], [5.771, 8.289, 9.843], [13.903, 13.522, 10.805], [11.456, 4.218, 7.907], [8.282, 10.027, 6.22], [11.384, 14.359, 4.049], [8.355, 6.111, 7.684], [11.987, 7.98, 5.324], [4.854, 12.607, 5.388], [11.396, 11.114, 1.367], [4.824, 10.83, 12.825], [6.992, 3.097, 4.952], [9.089, 1.842, 10.358], [13.557, 3.078, 11.964], [1.398, 7.708, 1.722], [12.596, 3.047, 4.596], [10.933, 13.776, 8.091]], "Se": [[6.295, 5.851, 1.945], [14.069, 9.561, 11.075], [0.672, 12.492, 4.239], [3.81, 13.841, 13.587], [5.636, 8.336, 13.025], [9.202, 8.489, 8.18], [10.654, 13.598, 1.673], [6.438, 10.882, 10.348], [10.154, 9.719, 4.479], [6.699, 0.719, 5.957], [1.303, 4.082, 10.875], [6.698, 7.975, 5.554], [11.344, 11.143, 13.221], [13.842, 1.313, 3.128], [7.605, 0.826, 13.755], [10.032, 1.919, 7.852], [13.478, 6.552, 8.307], [3.369, 10.484, 4.813], [5.067, 12.141, 8.905], [6.883, 3.306, 8.714], [3.578, 10.483, 0.992], [3.29, 8.934, 10.219], [1.995, 12.707, 10.919], [9.924, 5.294, 9.678], [12.856, 12.382, 4.939], [9.802, 12.988, 5.966], [8.45, 6.266, 12.905], [3.236, 2.658, 7.716], [6.925, 11.685, 14.052], [14.182, 3.709, 14.41], [0.574, 11.652, 13.665], [4.726, 2.03, 11.554], [10.162, 11.259, 9.9], [2.871, 13.715, 7.361], [2.564, 5.368, 2.081], [2.446, 6.346, 6.708], [13.946, 1.115, 9.07], [4.792, 2.247, 1.289], [4.088, 5.686, 10.08], [11.829, 7.846, 2.671], [10.071, 5.17, 5.917], [14.05, 10.701, 1.224], [1.569, 7.532, 13.557], [10.988, 0.373, 11.594], [4.619, 5.176, 13.531], [14.243, 5.013, 4.709], [10.328, 3.311, 13.572], [12.615, 10.076, 7.751], [11.158, 3.801, 2.583], [7.871, 1.735, 2.909], [6.745, 11.653, 3.607], [7.884, 14.119, 9.646], [5.09, 8.53, 7.235], [4.426, 3.543, 4.595], [3.733, 14.223, 3.671], [13.418, 14.112, 7.081], [8.323, 6.903, 2.534], [13.491, 6.483, 1.682], [12.419, 6.17, 11.968], [0.03, 8.83, 5.022], [8.129, 9.036, 1.529], [0.244, 0.748, 12.643]]}}, "notes_on_the_results": {"why_null": "Values of youngs_modulus_gpa, bulk_modulus_gpa and shear_modulus_gpa that aren't known to be sound are left out."}, "run_times": ["melt and quench on a learned NEP in LAMMPS, and an anneal on PET-MAD-S 1.6, of which only 4 hot melts are used here, 6 runs (98 to 102 atoms): 1,188 to 1,775 s each on 4 vCPUs (AMD EPYC).", "r²SCAN+rVV10 dynamics in the DFT code, for one of a quench's four stages, 16 runs (98 to 102 atoms): 153 to 202 s each on one H100.", "r²SCAN+rVV10 relaxation, 4 runs (98 to 102 atoms): 79 to 129 s each on 8 vCPUs (AMD EPYC, Intel Xeon).", "r²SCAN optical spectrum and HSE06 levels in the DFT code, 4 runs (98 to 102 atoms): 116 to 170 s each on 16 vCPUs (AMD EPYC).", "r²SCAN+rVV10 elastic constants in the DFT code, with the ions' moves proposed by the learned potential PET-MAD-S 1.6, 4 runs (98 to 102 atoms): 195 to 270 s each on 16 vCPUs (AMD EPYC, Intel Xeon).", "r²SCAN response to a field in the DFT code, 4 runs (98 to 102 atoms): 21 to 28 s each on one H100.", "r²SCAN+rVV10 force constants in the DFT code, along moves proposed by the learned potential PET-MAD-S 1.6, 4 runs (98 to 102 atoms): 179 to 250 s each on 16 vCPUs (AMD EPYC, Intel Xeon)."]}